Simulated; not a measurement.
{"formula": "Tl2SrHgBr6", "space_group": "R3", "property": "orbital make-up of the electronic states", "method": {"name": "r²SCAN+rVV10, with Löwdin's projections of the states", "program": "our DFT code", "known_error": "In our tests on 61 crystals, our DFT code and VASP agreed within 0.05 eV on a centre and 1 point on a share nine times in ten, but another choice of orbitals often changes a share by 10 to 60% of itself, and typically moves a centre by 0.1 eV, or by 0.3 for an early metal's d and 0.7 for a metal's p."}, "notes": ["Our DFT code projects the states on free atoms' orbitals, made orthogonal by Löwdin's method, and our own script averages over energy, so counts and shares are approximate.", "A shell's centre is the mean energy of the middle 80% of its filled states, over all its element's atoms, and its marks are the means around their 10% and 90% points. Its count includes its share of the bonds, so a formally empty shell has one too.", "Energies are from the valence-band top, and states are counted down to −17 eV. A shell may have gaps between its marks, so its centre is a mean and needn't be a level. Weight in a distant band can pull a mark far out, and the centre too.", "The shares of the highest filled and the lowest empty state are means over any states that are degenerate with them. Those within 0.3 eV can differ, since a flatter band nearby can outweigh that state.", "The empty d shell of Sr is projected on for the shares, and not for the counts.", "The d shell of Sr is wide enough to take in part of the neighbours' states, so its weight in the filled states can be too high.", "These states are calculated without spin–orbit coupling, which would split Br 4p, Hg 5d and Tl 6p.", "The remaining notes are on the crystal's structure and ground state.", "Without spin–orbit coupling, the gap in r²SCAN+rVV10 of a halide of Tl or Pb is typically about 10% too narrow."], "caution": "Some of these results are doubtful; see the notes after them.", "structure": {"cell": {"a": 7.984, "c": 18.935}, "sites": [["Tl", "3a", 0, 0, 0], ["Tl", "3a", 0, 0, 0.4971], ["Sr", "3a", 0, 0, 0.7252], ["Hg", "3a", 0, 0, 0.2254], ["Br", "9b", 0.072, 0.3328, 0.2957], ["Br", "9b", 0.0829, 0.7192, 0.7985]], "relaxed_in": "r²SCAN+rVV10", "starting_structure": "a calculated one from the Alexandria database"}, "values": {"filled_shells": {"Tl 6s": {"electrons_per_atom": 2.0, "centre_eV": -3.15, "lower_mark_eV": -4.2, "upper_mark_eV": -0.1}, "Tl 6p": {"electrons_per_atom": 0.8, "centre_eV": null, "lower_mark_eV": null, "upper_mark_eV": -1.0}, "Hg 5d": {"electrons_per_atom": 10.0, "centre_eV": -5.54, "lower_mark_eV": -5.7, "upper_mark_eV": -4.4}, "Br 4p": {"electrons_per_atom": 5.6, "centre_eV": -1.32, "lower_mark_eV": -3.2, "upper_mark_eV": -0.3}}, "shares_within_0.3_eV_of_the_valence_band_top_percent": {"Br 4p": 75, "Tl 6s": 21, "Hg 5d": 1, "Sr 4d": 1, "Tl 6p": 1, "the rest": 1}, "shares_within_0.3_eV_of_the_conduction_band_bottom_percent": {"Br 4p": 32, "Sr 4d": 6, "Tl 6p": 2, "the rest": 60}, "shares_of_the_highest_filled_state_percent": {"Br 4p": 74, "Tl 6s": 23, "Tl 6p": 1, "Hg 5d": 1, "the rest": 1}, "shares_of_the_lowest_empty_state_percent": {"Br 4p": 32, "Tl 6s": 2, "Sr 4d": 1, "the rest": 65}}, "ground_state": {"method": "r²SCAN+rVV10", "program": "our DFT code", "energy_above_hull_meV_per_atom": 80, "magnetic_order": "none"}, "notes_on_the_results": {"notes": ["Part of Tl 6p lies far down, among the s bands, which pull its lower mark down to −13.7 eV, and can pull its centre too, which comes out at −3.58 eV, so neither is given as a value.", "The rest of the states lies in shells that aren't named, such as most elements' outer s, or in no orbital, as between the atoms. At the conduction-band bottom it is so large that the named shells are a poor description. Most metals' empty p shells aren't projected on, so their neighbours' counts and shares take in part of that weight."]}, "run_times": {"this_property": ["Our DFT code, r²SCAN+rVV10 single point with density of states, 2 runs (10 atoms, 4×4×4 k-mesh, 9×9×9 k-mesh for the density of states): 32 to 61 s each on 16 vCPUs (Intel Xeon).", "Of these, the runs added for the analysis of the shells (methods run: r²SCAN+rVV10) used 16 vCPU-minutes.", "Of these, the runs added for the analysis of the band edges (methods run: r²SCAN+rVV10) used 8.5 vCPU-minutes.", "A calculation may also rest on runs that weren't added for it."]}}